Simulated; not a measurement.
{"formula": "Sr2Ag3Au", "space_group": "Cm", "property": "surface energy and work function", "of": {"face": "(2 0 -1)", "terminations": ["Ag, with SrAg at 0.96 Å beneath it as cut", "Au, with SrAg at 0.93 Å beneath it as cut"]}, "method": {"name": "r²SCAN on a slab", "program": "dft", "known_error": "In our r²SCAN tests, work functions were 0.2 eV too low on average and up to 0.7 (37 faces of 16 crystals), and five elements' mean surface energies within 21% of measurement; compounds' are untested."}, "notes": ["The surface stress is rough: in our test on one face of a metal, it went from 0.8 to 1.9 N/m with the mesh and the thickness.", "The cut breaks 14.7 Sr–Ag (3.30 to 3.46 Å), 7.4 Ag–Au (2.81 to 3.06 Å), 7.4 Sr–Au (3.32 Å), 3.7 Ag–Ag (2.99 Å) and 3.7 Sr–Sr (3.85 Å) bonds per nm², for the two new faces together.", "The slab's two sides differ, so its energy and stress are their means, and any pair of numbers is in the order of the terminations.", "The slab is bare and stoichiometric. A learned potential (PET-OMat) chose its cut and starting positions, from which r²SCAN relaxed it, with its middle held. A reconstruction may have been missed, and no other thickness was tried.", "The values leave out spin–orbit coupling."], "values": {"mean_surface_energy_J_per_m2": 0.65, "work_function_eV": [3.3, 3.25], "mean_tensile_surface_stress_averaged_over_directions_N_per_m": 0.2, "outer_atoms_move_out_from_slab_middle_A": [{"Ag": -0.19}, {"Au": -0.31}]}, "structure": {"cell": {"a": 11.188, "b": 4.787, "c": 7.644, "beta": 132.35}, "sites": [["Sr", "2a", 0, 0, 0], ["Sr", "2a", 0.0864, 0, 0.5898], ["Ag", "2a", 0.3768, 0, 0.5755], ["Ag", "2a", 0.3813, 0, 0.1884], ["Ag", "2a", 0.7052, 0, 0.3989], ["Au", "2a", 0.7047, 0, 0.9979]], "relaxed_in": "r²SCAN", "starting_structure": "a calculated one from the Alexandria database", "slab": {"atoms": 18, "thickness_A": 16.7, "surface_cell": {"a": 4.79, "b": 6.15, "gamma": 112.9}}}, "ground_state": {"method": "r²SCAN", "program": "dft", "energy_above_hull_meV_per_atom": 1, "magnetic_order": "none"}, "notes_on_the_results": {"notes": ["Another cut of this face gives 0.63 J/m², as the mean of its two sides."]}, "run_times": {"this_property": ["The learned potential PET-OMat, first guess at the structure, which DFT may not use (6 atoms): 8 s on 4 vCPUs (AMD EPYC).", "The learned potential PET-OMat, screening and relaxations of candidate slabs, 3 runs (at most 112 atoms): from 25 s (1 face) to 3.0 min (15 faces) on 16 vCPUs (AMD EPYC), summing to 4.0 min.", "r²SCAN relaxation in a fixed cell, 5 runs (cell with vacuum): from 23 s to 67 s (both of those: 18 atoms, 64 k-points, 4 steps) on 16 vCPUs, summing to 3.1 min.", "r²SCAN single point, 8 runs: from 28 s to 76 s (both of those: 18 atoms, 144 k-points, cell with vacuum) on 16 vCPUs, summing to 5.8 min.", "Together these used 3.5 vCPU-hours.", "These runs were for 5 cuts of its faces together."]}}